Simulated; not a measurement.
{"formula": "Pu2Ti2O5Se2", "space_group": "I4/mmm", "property": "optical response and colour of a metal", "method": {"name": "r²SCAN", "program": "dft", "known_error": "In our tests on 21 metals, its reflectance near 633 nm missed the measured one by 4 percentage points in the median, but by 19 to 28 in copper, TiN and AuAl₂, and in an earlier test by 38 in VN."}, "notes": ["The spectrum is that of independent particles, without local fields or spin–orbit coupling. The free electrons' damping isn't calculated, but taken as 0.1 eV. The transitions between bands are smeared by 0.1 eV, and their lifetimes, which would smooth peaks and dips, are left out.", "A reflectance is a flat surface's at normal incidence, and the colour is that of its mirror reflection in daylight. They and ε are means over polarisations. The film is free-standing and has that mean ε, and the sunlight is AM1.5G. The sphere is far smaller than the wavelength, and a value for a range is a mean over photon energy.", "These are the figures of the magnetic order that is given, and can change much with that order. The plasma energy and colour can be far off if the moments are false. Correlation, which makes the electrons of a narrow f band heavier, is left out, so the real plasma energies are probably lower. r²SCAN misplaces the f levels of Pu, so the transitions from or to them are unreliable.", "The remaining notes are on the crystal's structure and ground state.", "A partly filled 5f shell has several states in r²SCAN, and a calculation can end in one that is up to 0.1 eV per atom above the lowest, with another gap and another ranking of the magnetic orders.", "r²SCAN puts the filled 5f levels of plutonium too high and the empty ones too low, which can close a gap, and then makes its magnetic order unreliable.", "Without a U, r²SCAN can turn an insulating oxide or halide with moments into a metal.", "r²SCAN can give a metal moments that are too large, or that the real one lacks, and can choose the wrong order."], "caution": "Some of these results are doubtful; see the notes after them.", "values": {"unscreened_plasma_energy_of_free_electrons_eV": null, "polarisation_of_plasmon_and_onset": "none, as they are those of the mean ε", "lowest_plasmon_eV": null, "interband_onset_eV": null, "reflectance_percent": {"450 nm": 23, "550 nm": 20, "633 nm": 21, "650 nm": 21}, "permittivity_at_633_nm": {"ε1": 6.2, "ε2": 2.6}, "interband_ε2": {"0.5 eV": 14, "0.75 eV": 10, "1 eV": 9.2, "1.25 eV": 5.8, "1.5 eV": 2.6, "2 eV": 2.6, "3 eV": 3.5, "5 eV": 6.5}, "colour_CIELAB": {"L*": 53, "a*": 2, "b*": -4, "C*": 5}, "sunlight_absorbed_by_an_opaque_piece_percent": 75, "daylight_through_a_10_nm_film_percent": 73, "width_of_hyperbolic_range_eV": 0.0, "absorption_of_a_small_sphere_in_water_um2_per_um3": {"400 to 700 nm": 6.1, "700 to 1350 nm": 7.4}, "mean_interband_ε2_from_800_to_2500_nm": 8.2}, "structure": {"cell": {"a": 3.884, "c": 23.459}, "sites": [["Pu", "4e", 0, 0, 0.3419], ["Ti", "4e", 0, 0, 0.0766], ["O", "2a", 0, 0, 0], ["O", "8g", 0, 0.5, 0.0946], ["Se", "4e", 0, 0, 0.2045]], "relaxed_in": "r²SCAN", "starting_structure": "a calculated one from the Open Quantum Materials Database"}, "ground_state": {"method": "r²SCAN", "program": "dft", "energy_above_hull_meV_per_atom": 0, "magnetic_order": "ferromagnetic", "kind_of_order_is_decided_in_this_method": false}, "notes_on_the_results": {"notes": ["In this method it is a semimetal, whose few free carriers depend on how the Fermi level is smeared. Their plasma energy comes out about 0.6 eV (0.7 across c and 0.0 along c), which is too rough to count as a value, and the plasmon gets none either.", "Up to 8 eV, the mean ε₂ of the transitions between bands has local peaks of 14 at 0.6 eV, 7.6 at 4.6 eV and 7.0 at 7.6 eV. It is already over 1 at 0.3 eV, the lowest energy that is looked at, so no onset is given.", "At 633 nm, depending on the polarisation, it reflects 20% across c and 23% along c, a contrast of 3 points.", "Between 0.5 and 5 eV, a small sphere of it in water absorbs with its most prominent peak at 1.36 eV, where its cross-section for each volume is 10 μm² per μm³ and ε is 2.6 + 4.6i for the polarisation that absorbs most. By 5 eV that cross-section has risen further, to 29. The sphere's plasmon needs ε₁ near −3.5 and a small ε₂.", "From 7.78 eV to 7.84 eV, ε₁ is negative for one polarisation and positive for another. But to count as hyperbolic it has to be larger in size than ε₂ in both, and no such range is 0.05 eV wide. Within that stretch it comes nearest at 7.80 eV, where ε is −0.06 + 6.8i across c and 1.2 + 5.0i along c.", "The remaining notes are on the crystal's structure and ground state.", "The ground state's moments on plutonium are the spins alone, without the orbital moments that spin–orbit coupling brings. The real moments on plutonium, and their order, may be quite different, or they may vanish.", "The magnetic order is undecided, since the lowest states are too close to rank with confidence.", "Spin–orbit coupling takes the ground state's density of states at the Fermi level from 0.07 to 0.68 per eV per atom. So large a change may come from a sharp peak, and is then unreliable."]}, "run_times": {"this_property": ["r²SCAN single point with independent-particle optics (11 atoms, 784 k-points, 88 empty bands, k·p interpolation between the k-points, spin-polarised): 21 min on 16 vCPUs (Intel Xeon)."]}}